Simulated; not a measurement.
{"formula": "C12H12N2O8S", "space_group": "P-1", "property": "refractive index and optical absorption", "method": {"name": "r²SCAN+rVV10 by independent particles, moved to HSE06's gap, without excitons, local fields, phonons or spin–orbit coupling", "program": "dft", "known_error": "In our tests on three crystals of molecules or rare-gas atoms the refractive index was 6 to 9% too high, partly because their relaxed cells are denser than the measured ones."}, "notes": ["Local fields, which are strong in a molecule or a molecular ion, would lower the index most along its bonds, and can halve the birefringence, though they hardly changed a carbonate's.", "The onsets rest on HSE06's gap, which is too narrow in such crystals, and leave out excitons, which lower a real edge and so take back much of that error, or reverse it. In our two tests, that gap lay 0.3 and 0.4 eV above the measured edge of absorption.", "Coordinates of k are in the reciprocal axes of the conventional cell.", "The remaining notes are on the crystal's structure and ground state.", "In a crystal of molecules, the gap in r²SCAN+rVV10 was typically 35 to 45% narrower than by G₀W₀ in our tests."], "structure": {"cell": {"a": 6.814, "b": 8.312, "c": 12.042, "alpha": 100.61, "beta": 94.32, "gamma": 103.01}, "sites": [["C", "2i", 0.0628, 0.2106, 0.0186], ["C", "2i", 0.0905, 0.4592, 0.1601], ["C", "2i", 0.0944, 0.0705, 0.3528], ["C", "2i", 0.1113, 0.5455, 0.874], ["C", "2i", 0.1157, 0.2427, 0.3871], ["C", "2i", 0.1776, 0.3349, 0.1065], ["C", "2i", 0.1878, 0.9882, 0.4225], ["C", "2i", 0.1988, 0.4054, 0.8207], ["C", "2i", 0.2217, 0.6766, 0.9595], ["C", "2i", 0.2343, 0.3311, 0.4885], ["C", "2i", 0.2608, 0.5169, 0.5235], ["C", "2i", 0.3258, 0.243, 0.555], ["H", "2i", 0.0011, 0, 0.275], ["H", "2i", 0.039, 0.31, 0.3361], ["H", "2i", 0.1243, 0.1151, 0.9689], ["H", "2i", 0.1757, 0.5616, 0.2278], ["H", "2i", 0.1749, 0.8534, 0.4039], ["H", "2i", 0.2245, 0.8948, 0.0721], ["H", "2i", 0.3325, 0.3332, 0.1312], ["H", "2i", 0.3541, 0.0092, 0.5772], ["H", "2i", 0.3798, 0.6914, 0.9889], ["H", "2i", 0.3711, 0.7077, 0.6466], ["H", "2i", 0.42, 0.3001, 0.6347], ["H", "2i", 0.4363, 0.3143, 0.8281], ["O", "2i", 0.0993, 0.2901, 0.7465], ["O", "2i", 0.2074, 0.6, 0.4587], ["O", "2i", 0.2693, 0.9875, 0.8455], ["O", "2i", 0.3494, 0.5792, 0.6287], ["O", "2i", 0.3861, 0.4181, 0.8642], ["O", "2i", 0.3885, 0.0555, 0.1474], ["O", "2i", 0.4077, 0.8992, 0.6706], ["O", "2i", 0.4602, 0.8186, 0.2191], ["N", "2i", 0.1317, 0.792, 0.0111], ["N", "2i", 0.2982, 0.076, 0.521], ["S", "2i", 0.4543, 0.0029, 0.7905]], "relaxed_in": "r²SCAN+rVV10", "starting_structure": "a measured one from the Crystallography Open Database"}, "values": {"refractive_index_at_long_wavelengths": 1.71, "electronic_permittivity": 2.94, "refractive_index_at_589_nm": 1.75, "refractive_index_at_589_nm_by_polarisation": {"at 42° from c": 1.56, "at 38° from a": 1.79, "at 38° from b": 1.87}, "birefringence_at_long_wavelengths": 0.281, "birefringence_at_589_nm": 0.307, "abbe_number": 30, "onset_of_direct_absorption_at_1_per_μm_eV": 4.4, "onset_above_band_gap_eV": 0.24, "onset_of_direct_absorption_at_10_per_μm_eV": 5.27, "direct_absorption_at_589_nm_per_μm": 0, "efficiency_of_an_ideal_solar_cell_0.5_μm_thick_by_direct_absorption_percent": 0.0}, "ground_state": {"method": "r²SCAN+rVV10", "program": "dft", "energy_above_hull_meV_per_atom": 184, "magnetic_order": "none"}, "notes_on_the_results": {"notes": ["Every transition is moved up by 1.22 eV, which makes the least direct gap 4.17 eV, as in HSE06. That is also its band gap.", "The transition across r²SCAN+rVV10's least direct gap, at the zone-boundary point k = (0.5, 0, 0), is forbidden or nearly so: its Kane energy 2|p|²/m is under 0.01 eV. The first transition at that point whose mean Kane energy is 1 eV or more lies 1.45 eV higher.", "The polarisations' onsets lie close together: their spread, from where one reaches 1 per μm to where all do, is 0.04 eV.", "Up to 11 eV, the mean ε₂, smoothed by 0.1 eV, has peaks of 4.6 at 5.8 eV, 3.8 at 6.5 eV and 1.6 at 9.0 eV.", "The remaining notes are on the crystal's structure and ground state.", "Its volume ends 6% smaller than in the measured structure from which it began. The calculation leaves out thermal and zero-point expansion."]}, "run_times": {"this_property": ["HSE06 single point with band energies (70 atoms, 18 k-points, bands at 6 k-points): 83 s on 32 vCPUs (Intel Xeon).", "r²SCAN+rVV10 single point with independent-particle optics (70 atoms, 24 k-points, 286 bands, k·p interpolation between the k-points): 42 s on 16 vCPUs (AMD EPYC).", "r²SCAN+rVV10 single point with independent-particle optics (70 atoms, 24 k-points, 1 k-point for the optics, 96 empty bands): 77 s on 16 vCPUs (Intel Xeon).", "Together these used 76 vCPU-minutes."]}}